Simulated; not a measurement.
{"formula": "Sr2PtInO6", "space_group": "P2_1/c", "property": "a calculation that gave no result", "of": {"calculation": "the phonons' Boltzmann equation", "settings": {"functional": "r2SCAN", "temperature": 300, "grain": 100}}, "method": {"name": "the phonons' Boltzmann equation, for the crystal as relaxed in r²SCAN", "program": "dft"}, "notes": ["The remaining notes are on the crystal's structure and ground state.", "Without a U, r²SCAN can turn an insulating oxide or halide with moments into a metal.", "The magnetic orders were compared without spin–orbit coupling, which is strong on Pt, and can change which is lowest.", "r²SCAN can give a metal moments that are too large, or that the real one lacks, and can choose the wrong order."], "caution": "The crystal's structure or ground state is in some doubt; see the notes after the results.", "structure": {"cell": {"a": 5.703, "b": 5.726, "c": 9.854, "beta": 125.09}, "sites": [["Sr", "4e", 0.2418, 0.037, 0.7493], ["Pt", "2a", 0, 0, 0], ["In", "2d", 0.5, 0, 0.5], ["O", "4e", 0.1603, 0.2208, 0.4603], ["O", "4e", 0.2384, 0.7036, 0.4604], ["O", "4e", 0.3151, 0.0164, 0.2402]], "relaxed_in": "r²SCAN", "starting_structure": "a calculated one from the Alexandria database"}, "ground_state": {"method": "r²SCAN", "program": "dft", "energy_above_hull_meV_per_atom": 8, "magnetic_order": "ferromagnetic", "kind_of_order_is_decided_in_this_method": false}, "notes_on_the_results": {"notes": ["The conductivity isn't settled, since in 2 of the first 2 pairs of displaced supercells the electrons settled with other magnetic moments than the crystal's at rest. The supercells have other k-points and another smearing than the ground state, which can change a metal's moments too.", "The remaining notes are on the crystal's structure and ground state.", "The magnetic order is undecided, since the lowest states are too close to rank with confidence.", "Spin–orbit coupling takes the ground state's largest spin moment from 0.32 to 0.13 μB."]}, "run_times": {"this_calculation": ["Drawing of randomly displaced supercells: 2 s on 4 vCPUs (AMD EPYC).", "r²SCAN single point, 4 runs (spin-polarised): from 54 s (60 atoms, 3×3×3 k-mesh) to 1.7 min (100 atoms, 18 k-points) on 16 vCPUs (AMD EPYC), summing to 5.3 min.", "Together these used 84 vCPU-minutes."]}}